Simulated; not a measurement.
{"formula": "LiSiS2", "space_group": "P2/m", "property": "electric field gradients and quadrupole couplings", "method": {"name": "r²SCAN", "program": "dft", "known_error": "In our tests on 74 crystals, 83 quadrupole couplings of various elements lay typically 10% from the measured ones, and within 25% four times in five, though small ones can be far off."}, "notes": ["The gradients are for atoms at rest. Vzz is the tensor's principal value of largest size. A coupling is the size of eQVzz/h, for the isotope's tabulated quadrupole moment Q (Stone, IAEA, INDC(NDS)-0833, 2021). A site's number counts its element's sites in the structure's order.", "The remaining notes are on the crystal's structure and ground state.", "The gap in r²SCAN is typically 20 to 30% too narrow, by our tests."], "structure": {"cell": {"a": 6.269, "b": 3.453, "c": 6.95, "beta": 94.5}, "sites": [["Li", "1a", 0, 0, 0], ["Li", "1c", 0, 0, 0.5], ["Si", "2n", 0.4646, 0.5, 0.3339], ["S", "2m", 0.3558, 0, 0.7652], ["S", "2n", 0.14, 0.5, 0.2539]], "relaxed_in": "r²SCAN", "starting_structure": "a calculated one from the Alexandria database"}, "values": {"sites": {"Li1": {"Vzz_1e21_V_per_m2": 0.159, "asymmetry": 0.5, "Vzz_axis": "towards a neighbouring S", "isotope": "7Li", "quadrupole_coupling_size_MHz": 0.153, "highest_NQR_line_MHz": 0.08}, "Li2": {"Vzz_1e21_V_per_m2": 0.09, "asymmetry": 0.68, "Vzz_axis": "towards a neighbouring S", "isotope": "7Li", "quadrupole_coupling_size_MHz": 0.087, "highest_NQR_line_MHz": 0.047}, "Si": {"Vzz_1e21_V_per_m2": -4.58, "asymmetry": 0.56}, "S1": {"Vzz_1e21_V_per_m2": -13.3, "asymmetry": 0.73, "isotope": "33S", "quadrupole_coupling_size_MHz": 22.3, "highest_NQR_line_MHz": 12.1}, "S2": {"Vzz_1e21_V_per_m2": 12.2, "asymmetry": 0.31, "isotope": "33S", "quadrupole_coupling_size_MHz": 20.4, "highest_NQR_line_MHz": 10.4}}}, "ground_state": {"method": "r²SCAN", "program": "dft", "energy_above_hull_meV_per_atom": 32, "magnetic_order": "none"}, "run_times": {"this_property": ["r²SCAN single point with electric field gradients (8 atoms, 252 k-points): 7 s on 4 vCPUs (Intel Xeon)."]}}